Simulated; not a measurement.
{"formula": "CaIn", "space_group": "Pm-3m", "property": "Bader charges", "method": {"name": "r²SCAN, with Bader's analysis of the density", "program": "our DFT code", "known_error": "In our tests on over 100 crystals, our DFT code's and VASP's mean charges of an element differed by 0.01 e in the median, and by about 0.3 e at most, in perchlorates, where our DFT code's match a calculation with all the electrons."}, "notes": ["A Bader charge is not an oxidation state: in a salt it's usually smaller, and in an alloy it also counts how the atoms share the space.", "Our own script averages the atoms' charges, and gives any maximum of the density on a bond between two like atoms of a non-metal or metalloid to those atoms.", "Electrons between the atoms, as in an electride, count as an atom's unless the density has a maximum there.", "The remaining notes are on the crystal's structure and ground state.", "A real form can lie above another if it is made at high pressure or temperature. DFT can also misrank two forms, as r²SCAN puts rutile above anatase, and hcp Co above bcc."], "caution": "The crystal's structure or ground state is in some doubt; see the notes after the results.", "structure": {"cell": {"a": 3.839}, "sites": [["Ca", "1a", 0, 0, 0], ["In", "1b", 0.5, 0.5, 0.5]], "relaxed_in": "r²SCAN", "starting_structure": "a guess, made by putting other elements into another crystal's structure, and relaxing or resizing it with learned potentials"}, "values": {"mean_charges_e": {"Ca": 1.31, "In": -1.31}, "mean_basin_volumes_Å3": {"Ca": 15.6, "In": 41.0}}, "ground_state": {"method": "r²SCAN", "program": "our DFT code", "energy_above_hull_meV_per_atom": 7, "magnetic_order": "none"}, "notes_on_the_results": {"notes": ["The remaining notes are on the crystal's structure and ground state.", "The crystal's relaxation began in space group Pmma with 4 atoms in the primitive cell, and ended within 0.03 Å of the higher symmetry of space group Pm-3m.", "The crystal lies 7 meV per atom above another structure of this formula, one from the Materials Project in space group I4/mmm."]}, "run_times": {"this_property": ["Our DFT code, r²SCAN single point with Bader charges (2 atoms, 3,456 k-points): 4 s on 4 vCPUs (AMD EPYC)."]}}